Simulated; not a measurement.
{"property": "XPS core-level shifts at a defect", "host": "4H-SiC", "formula": "SiC", "space_group": "P6_3mc", "defect": "B on a site of Si next to Ga on a site of Si", "symbol": "B_Si–Ga_Si(0)", "charge": 0, "series": ["Core-level shifts of B in 4H-SiC"], "method": "Every value is calculated by DFT, and not measured, in the plane-wave PAW program VASP 6.6.1. The cell has 160 sites, on a lattice from r²SCAN in our DFT code, with one mean-value k-point, a cutoff of 410 eV, a finer grid for the density than usual and the PAW files B_GW, C, Ga_d_GW and Si_GW. The start is the lowest state of this charge in an earlier search of many sites, shapes and spins, in r²SCAN and HSE06. Its relaxation is in the meta-GGA r²SCAN, as a closed shell. That state's bonds, charges and core levels are used to choose at most three atoms, within 5.5 Å of the defect. On that structure, r²SCAN, the screened hybrid HSE06 and the GGA PBEsol give each one's binding energy as the difference of two total energies (ΔSCF), without and with a whole core hole. Its electron leaves the cell, the valence electrons relax, and the atoms and the other core electrons are held. The hole has no spin, and there is no spin–orbit coupling. Such an energy holds a constant of the PAW file, so only its shift is given, from a reference in the same supercell. Our own code aligns each cell with the perfect one by its far atoms' core levels, and takes out the potential of a charged defect's images, as Kumagai and Oba's point charges (Phys. Rev. B 89, 195205) in the crystal's calculated static permittivity. Bader charges are from critic2, with the smooth valence density summed in the whole density's basins, so they can differ from all-electron ones. The warm-ups start from neutral atoms' density, which in a charged cell draws a harmless warning from VASP's mixer (BRMIX).", "definitions": "A positive shift is to a higher binding energy. It's that between two peaks of one sample, with one Fermi level, in the limit of few defects. A defect that moves the Fermi level also moves all the peaks together, which isn't counted. A charged defect's own potential is counted, with no screening by free carriers or by a nearby defect of the other sign. The initial-state part is from the Kohn–Sham core level in the ground state, and the screening part is the rest, which is negative where the electrons screen the hole better than at the reference. The final state is the one that an SCF with a closed shell reached, and there are no satellites, widths or intensities. Few atoms lie beside a dilute defect, so a shift doesn't show that its peak could be seen. A small v is a vacancy.", "lab_check": "This method missed its lab check, whose mark was a mean miss of 25%. On 36 shifts of a host's atom with one or two known bonds changed, r²SCAN's mean miss was 0.63 eV, or 56% of the measured shifts' mean size (59% in HSE06 and 52% in PBEsol). Of the 34 that were measured at 0.3 eV or more, it gave 33 the right sign and 1 almost no shift, but it gave the smaller shift of Si–H in silicon the wrong sign. All are lines of O, C, Si, Ge or As, so no metal's line was checked, and none was measured at a lone defect in a bulk crystal. They are of the same bond at a surface, at an interface or in a film, where its strain, screening and charge differ. Our shift was too large in 13 of the 14 where our defect was charged (mostly O–H), and too small in 15 of the 22 where it was neutral. On 6 shifts between two forms of a guest, mostly in heavily doped or implanted samples, r²SCAN's mean miss was 2.55 eV (89%), with every sign right. Most of that miss is from two shifts in SiO₂ between forms of opposite charge, which it made about 2.5 times too large.", "known_error": "In our tests in r²SCAN, a cell about twice as large moved 35 shifts at 16 charged defects by a mean 0.02 eV (1.5% of their mean size) and at most 0.08, and 12 shifts at 6 neutral ones by a mean 0.04 eV (6%) and at most 0.15, at a deep defect in silicon. A cutoff of 600 eV with harder PAW files for the light elements moved 20 shifts by a mean 0.01 eV (0.7%). Like atoms' core levels in the perfect cells differ by up to 0.04 eV, and mostly by under 0.01, so a shift of under 0.1 eV means little. Searching 61 defects again, with three times the random moves, found a lower state at 7 of their 183 stable charges (4%).", "notes": ["In our test on one pair of gas molecules, the frozen core of this PAW file for B made the B 1s shift 7% larger than all-electron ΔSCF's in PySCF."], "lines": [{"line": "Ga 2p", "atom": "Ga1", "which": "the defect's own Ga", "neighbours_in_r²SCAN": "4 C at 1.97 to 2.15 Å", "Bader_charge_in_r²SCAN_e": 1.22, "against": "the line of Ga_Si(-1) in the same crystal", "no_value": {"r²SCAN": "With the core hole, the far atoms feel about half of the usual charge or less, by a rough test of ours. So unless a filled defect level is only polarised, the valence band may have given the defect much of an electron, leaving a hole spread over the cell, whose energy this cell can't give."}}, {"line": "B 1s", "atom": "B2", "which": "the defect's own B", "neighbours_in_r²SCAN": "4 C at 1.63 to 2.10 Å", "Bader_charge_in_r²SCAN_e": 1.71, "against": "the line of B_Si(-1) in the same crystal", "shift_eV": {"r²SCAN": 0.57, "HSE06": 0.7, "PBEsol": 0.5}, "agreement_between_methods": "The three methods agree on the sign. They span 0.20 eV, or 34% of their mean size.", "parts_in_r²SCAN_eV": {"initial_state": 0.64, "screening": -0.07}, "alignment_and_images_included_in_r²SCAN_eV": 0.3, "reference_sites_in_r²SCAN": [{"neighbours": "4 C at 1.77 to 1.78 Å", "Bader_charge_e": 1.73}]}, {"line": "C 1s", "atom": "C3", "which": "the C whose bonds the defect changes most, or one of several such, which is on or near a site of its own, 1.6 Å from the nearest part of the defect", "neighbours_in_r²SCAN": "1 B at 1.63 Å, 2 Si at 1.89 Å and 1 Ga at 2.15 Å", "Bader_charge_in_r²SCAN_e": -2.23, "against": "the line of C on the same kind of site in the perfect crystal", "no_value": {"r²SCAN": "With the core hole, the far atoms feel about half of the usual charge or less, by a rough test of ours. So unless a filled defect level is only polarised, the valence band may have given the defect much of an electron, leaving a hole spread over the cell, whose energy this cell can't give."}}], "structure_in_r²SCAN": {"shape": "One Ga lies on a 4-fold site of Si, with 4 C at 1.97 to 2.15 Å. One B lies on a 4-fold site of Si, with 4 C at 1.63 to 2.10 Å. Those two atoms are 2.93 Å apart. The site of Si that holds Ga is of kind 2 of 2, which has 4 C at 1.89 to 1.90 Å in the perfect crystal. The site of Si that holds B is of kind 2 of 2, which has 4 C at 1.89 to 1.90 Å in the perfect crystal.", "largest_force_eV_per_Å": 0.03, "triplet_above_the_closed_shell_at_this_structure_and_k_point_eV": 0.37, "nearest_and_most_shifted_atoms": {"columns": "atom, x, y and z (Å from the defect's middle), Bader charge (e), and initial-state shift (eV; B 1s, C 1s, Ga 2p and Si 2p) from its own site in the perfect crystal, or for one of the defect's own atoms from its reference", "rows": ["Ga1 0.767 1.250 -0.024 +1.22 +0.86", "B2 -0.767 -1.250 0.024 +1.71 +0.64", "C3 0.633 -0.797 -0.684 -2.23 +0.64", "C4 -2.192 -0.600 -0.635 -2.58 +0.15", "C5 -0.758 -1.408 1.720 -2.61 +0.05", "C6 0.781 1.229 1.947 -2.51 -0.31", "C7 -0.845 2.148 -0.732 -2.49 -0.20", "C8 2.406 2.142 -0.724 -2.50 -0.21", "C9 -0.736 -3.221 -0.696 -2.23 +0.83", "Si10 -2.292 1.227 -0.048 +2.74 -0.13", "Si11 -2.281 -0.551 2.439 +2.76 -0.10", "Si12 0.768 -0.554 2.464 +2.77 -0.18", "Si13 -3.792 -1.428 -0.043 +2.75 -0.08", "Si14 -2.267 -0.553 -2.534 +2.76 -0.07", "Si15 -0.758 3.892 -0.051 +2.75 -0.02", "Si16 2.284 -1.448 -0.030 +2.74 +0.00", "C17 -2.288 -5.863 -0.683 -2.73 +0.19", "C18 0.782 -5.874 -0.684 -2.72 +0.22"]}, "references": {"B_Si(-1)": "One B lies on a 4-fold site of Si, with 4 C at 1.77 to 1.78 Å. The site of Si that holds B is of kind 2 of 2, which has 4 C at 1.89 to 1.90 Å in the perfect crystal.", "Ga_Si(-1)": "One Ga lies on a 4-fold site of Si, with 4 C at 2.00 to 2.01 Å. The site of Si that holds Ga is of kind 2 of 2, which has 4 C at 1.89 to 1.90 Å in the perfect crystal."}, "primitive_cell_Å": ["3.0779 0.0000 0.0000", "-1.5390 2.6655 0.0000", "0.0000 0.0000 10.0772"], "supercell_matrix": [[0, 4, 0], [2, -1, -1], [-5, -2, 0]], "nearest_image_Å": 12.3}, "run_times": ["r²SCAN relaxation in VASP, with core levels and a triplet's single point, 3 runs (160 atoms): 367 to 735 s each on 16 vCPUs (AMD EPYC, Intel Xeon).", "r²SCAN relaxation of the perfect cell in VASP, with core levels (160 atoms): 178 s on 16 vCPUs (AMD EPYC).", "r²SCAN single point in VASP, and its Bader charges in critic2, 4 runs (160 atoms): 277 to 429 s each on 16 vCPUs (AMD EPYC, Intel Xeon).", "r²SCAN single points without a core hole and with each, in VASP, from a semilocal warm-up, 4 runs (160 atoms): 207 to 920 s each on 16 vCPUs (AMD EPYC, Intel Xeon).", "HSE06 single point without a core hole, in VASP, from a semilocal warm-up, 3 runs (160 atoms): 517 to 715 s each on 16 vCPUs (AMD EPYC).", "HSE06 single point with a core hole, in VASP, from a semilocal warm-up, 4 runs (160 atoms): 405 to 629 s each on 16 vCPUs (AMD EPYC, Intel Xeon).", "PBEsol single points without a core hole and with each, in VASP, from a semilocal warm-up, 3 runs (160 atoms): 255 to 330 s each on 16 vCPUs (AMD EPYC, Intel Xeon).", "PBEsol single point without a core hole, in VASP, from a semilocal warm-up (160 atoms): 79 s on 16 vCPUs (AMD EPYC)."]}